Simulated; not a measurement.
{"formula": "Ag2CrV2S6", "space_group": "C2/m", "property": "lattice thermal conductivity", "of": {"temperature_K": 300}, "method": {"name": "harmonic phonons by finite displacements in r²SCAN", "program": "Our DFT code for the forces and phonopy 4.13 for the interpolation, with our own scripts for the force constants and sums", "known_error": "In our tests of r²SCAN, 11 of 136 crystals with a measured structure had an imaginary mode, and in 7 crystals whose lowest mode was at 20i to 73i cm⁻¹, VASP's lay within 9 cm⁻¹ of it."}, "notes": ["The remaining notes are on the crystal's structure and ground state.", "r²SCAN can choose the wrong magnetic order, or give one to a crystal that really has none."], "caution": "Some of these results are doubtful; see the notes after them.", "values": {"conductivity_W_per_m_K": null}, "structure": {"cell": {"a": 5.839, "b": 10.261, "c": 7.54, "beta": 104.27}, "sites": [["Ag", "4g", 0, 0.1646, 0], ["Cr", "2c", 0, 0, 0.5], ["V", "4h", 0, 0.3583, 0.5], ["S", "4i", 0.3922, 0, 0.703], ["S", "8j", 0.1058, 0.1708, 0.3228]], "relaxed_in": "r²SCAN", "starting_structure": "a calculated one from the Alexandria database"}, "ground_state": {"method": "r²SCAN", "program": "our DFT code", "energy_above_hull_meV_per_atom": 34, "magnetic_order": "antiferromagnetic"}, "notes_on_the_results": {"notes": ["No conductivity was calculated, since the Boltzmann equation needs every phonon to be real.", "With so small a gap the electrons are smeared by 0.15 eV, as a metal's are, which can put some of them across it.", "There are imaginary modes at 4 of the 6 wavevectors that were calculated. The lowest calculated mode is 134i cm⁻¹ at Γ. It has 42% of its kinetic energy on S, 36% on Cr and 22% on V. Cr moves furthest. So the crystal would distort at 0 K, unless zero-point motion prevents it. Heat can make such a structure stable, which harmonic phonons can't show.", "The remaining notes are on the crystal's structure and ground state.", "Calculated moments can open a gap as narrow as this crystal's in one that is really a metal, as r²SCAN's do in TaSe₂, though a real gap may also be wider."]}, "run_times": {"this_property": ["Our DFT code, r²SCAN single point, 90 runs (spin-polarised): from 24 s (22 atoms, 160 k-points) to 11 min (44 atoms, 80 k-points) on 16 vCPUs, summing to 4.7 h.", "phonopy, phonon spectrum and thermal properties from given force constants (11 atoms): 2 s on 4 vCPUs (AMD EPYC).", "phonopy, phonon density of states from given force constants (11 atoms): 1 s on 4 vCPUs (AMD EPYC).", "Together these used 74 vCPU-hours."]}}